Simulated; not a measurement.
{"formula": "TiAuGa", "space_group": "F-43m", "property": "band gap under pressure", "method": {"name": "r²SCAN, from cells of slightly less and more volume with the shape and atoms relaxed, at 0 K", "program": "dft", "known_error": "In our tests of r²SCAN on nine mostly stiff crystals without moments, the gap's dE/d ln V was on average 1.0 eV from the measured one and its dE/dP 7 meV per GPa, though a soft crystal's error per GPa can be many times that."}, "notes": ["The slopes leave out spin–orbit coupling, which can change them.", "The remaining notes are on the crystal's structure and ground state.", "In an intermetallic compound, boride, carbide or silicide of a transition metal, the gap in r²SCAN can be too wide as well as too narrow.", "With spin–orbit coupling a gap in r²SCAN is usually too narrow, so it needn't be nearer the real one than the gap without."], "caution": "The crystal's structure or ground state is in some doubt; see the notes after the results.", "structure": {"cell": {"a": 6.049}, "sites": [["Ti", "4a", 0, 0, 0], ["Au", "4c", 0.25, 0.25, 0.25], ["Ga", "4b", 0.5, 0.5, 0.5]], "relaxed_in": "r²SCAN", "starting_structure": "a calculated one from the Alexandria database"}, "values": {"gap_slope_with_pressure_meV_per_GPa": 8.2, "gap_slope_with_log_volume_eV": -1.08, "least_direct_gap_slope_with_log_volume_eV": -1.47, "hydrostatic_bulk_modulus_GPa": 132}, "ground_state": {"method": "r²SCAN", "program": "dft", "energy_above_hull_meV_per_atom": 17, "band_gap_eV": 0.75, "band_gap_with_spin_orbit_eV": 0.64, "magnetic_order": "none"}, "notes_on_the_results": {"notes": ["With 2% less and more volume (steps of 0.02 in ln V), and the shape and atoms relaxed, the pressure changes by +2.77 and −2.52 GPa, which is a bulk modulus of 132 GPa.", "The r²SCAN gap changes by +22 meV when squeezed and by −22 meV when stretched, so dE/d ln V is −1.08 eV and dE/dP is 8.2 meV per GPa.", "The least direct gap changes by +29 meV when squeezed and by −30 meV when stretched, so its dE/d ln V is −1.47 eV and its dE/dP is 11.1 meV per GPa.", "The remaining notes are on the crystal's structure and ground state.", "The crystal lies 17 meV per atom above another structure of this formula, one from our own calculations in space group P6_3mc."]}, "run_times": {"this_property": ["r²SCAN relaxation in a fixed cell, 3 runs (3 atoms, 9×9×9 k-mesh, 1 step): 7 to 9 s each on 4 vCPUs (Intel Xeon), summing to 23 s.", "r²SCAN single point with band energies, 3 runs (3 atoms, bands at 33 k-points): from 5 s (432 k-points) to 5 s (7×7×7 k-mesh) on 4 vCPUs (Intel Xeon), summing to 15 s.", "Together these used 2.5 vCPU-minutes."]}}